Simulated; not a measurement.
{"formula": "ThSiSe", "space_group": "I4/mmm", "property": "orbital make-up of the electronic states", "method": {"name": "r²SCAN, with Löwdin's projections of the states", "program": "our DFT code", "known_error": "In our tests on 61 crystals, our DFT code and VASP agreed within 0.05 eV on a centre and 1 point on a share nine times in ten, but another choice of orbitals often changes a share by 10 to 60% of itself, and typically moves a centre by 0.1 eV, or by 0.3 for an early metal's d and 0.7 for a metal's p."}, "notes": ["Our DFT code projects the states on free atoms' orbitals, made orthogonal by Löwdin's method, and our own script averages over energy, so counts and shares are approximate.", "A shell's centre is the mean energy of the middle 80% of its filled states, over all its element's atoms, and its marks are the means around their 10% and 90% points. Its count includes its share of the bonds, so a formally empty shell has one too.", "Energies are from the Fermi level, and states are counted down to −12 eV, or −17 for Th 6d, Si 3p and Se 4p. A shell may have gaps between its marks, so its centre is a mean and needn't be a level. Weight in a distant band can pull a mark far out, and the centre too.", "Densities of states are of both spins, and are converged to about 5%, except beside narrow peaks and in dips. Those at the Fermi level are averaged over about 0.1 eV, so beside a steep edge they take in its tail.", "The rest of the states lies in shells that aren't named, such as most elements' outer s, or in no orbital, as between the atoms. Most metals' empty p shells aren't projected on, so their neighbours' counts and shares take in part of that weight.", "The d shell of Th is wide enough to take in part of the neighbours' states, so its weight in the filled states and at the Fermi level can be too high.", "The f shell of Th is empty in the free atom, so its count is mixed in from other states, and its weight in the filled states and at the Fermi level depends much on the projection.", "These states are calculated without spin–orbit coupling, which would split Se 4p, Th 5f and Th 6d.", "The remaining notes are on the crystal's structure and ground state.", "A real form can lie above another if it is made at high pressure or temperature. DFT can also misrank two forms, as r²SCAN puts rutile above anatase, and hcp Co above bcc."], "caution": "The crystal's structure or ground state is in some doubt; see the notes after the results.", "values": {"filled_shells": {"Th 6d": {"electrons_per_atom": 2.6, "centre_eV": null, "lower_mark_eV": null, "upper_mark_eV": -1.1}, "Th 5f": {"electrons_per_atom": 0.6, "centre_eV": -2.15, "lower_mark_eV": -4.5, "upper_mark_eV": -0.5}, "Si 3p": {"electrons_per_atom": 2.6, "centre_eV": -2.34, "lower_mark_eV": -6.4, "upper_mark_eV": -0.8}, "Se 4p": {"electrons_per_atom": 4.4, "centre_eV": -3.62, "lower_mark_eV": -5.0, "upper_mark_eV": -2.1}}, "states_at_the_fermi_level_per_eV_per_atom": 0.13, "mean_states_per_eV_per_atom_in_ranges_from_the_fermi_level": {"−1.5 to 0 eV": 0.49, "−0.3 to 0 eV": 0.2, "0 to 0.3 eV": 0.099, "0 to 1.5 eV": 0.38}, "shares_at_the_fermi_level_percent": {"Si 3p": 34, "Th 6d": 27, "Th 5f": 24, "Se 4p": 6, "the rest": 9}, "states_at_the_fermi_level_per_eV_per_atom_of_its_element": {"Th 6d": 0.11, "Th 5f": 0.096, "Si 3p": 0.14, "Se 4p": 0.022}}, "structure": {"cell": {"a": 4.002, "c": 17.745}, "sites": [["Th", "4e", 0, 0, 0.1302], ["Si", "4c", 0, 0.5, 0], ["Se", "4e", 0, 0, 0.3113]], "relaxed_in": "r²SCAN", "starting_structure": "a calculated one from the Materials Project"}, "ground_state": {"method": "r²SCAN", "program": "our DFT code", "energy_above_hull_meV_per_atom": 18, "magnetic_order": "none"}, "notes_on_the_results": {"notes": ["Part of Th 6d lies far down, among the s bands, which pull its lower mark down to −9.6 eV, and can pull its centre too, which comes out at −3.56 eV, so neither is given as a value.", "Within 1.5 eV of the Fermi level the density of states, per eV and atom and averaged over about 0.1 eV, is highest (1.06) at −1.20 eV. It stays above half of that from −1.78 to −0.98 eV, which reaches beyond those 1.5 eV. Within 1.5 eV of the Fermi level it is lowest (0.070) at +0.05 eV.", "The remaining notes are on the crystal's structure and ground state.", "The crystal lies 18 meV per atom above another structure of this formula, one from our own calculations in space group Imm2."]}, "run_times": {"this_property": ["Our DFT code, r²SCAN single point with density of states (6 atoms, 9×9×9 k-mesh, 17×17×17 k-mesh for the density of states): 17 s on 16 vCPUs (AMD EPYC)."]}}